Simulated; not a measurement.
{"series": "A surface atom desorbs with its end groups (the surface: bare amorphous Al₂O₃; the earlier steps: 3 × HX on one Al; what leaves with it: X₃; the atom: Al)", "what_changes": "the halogen X", "about": "These values are gathered from the members' own records, and the series may have further members that aren't given here. A pair of members is compared in the methods that have both. The methods disagree on it if two put it in opposite orders, each by more than any stated margin, and it's otherwise too close to tell if one is within that margin. Signs are counted likewise. A percentage is null where the mean size is within the margin. Agreement between methods doesn't show that they're right.", "quantities": [{"quantity": "the largest rise on the whole way from the reactants to the products, any desorption included, in eV", "methods_and_checks": ["Plane-wave PAW DFT on slabs in VASP 6.6.1, with no zero-point terms. A learned potential proposed the structures, r²SCAN+rVV10 converged them, and any other method is a single point on those. This sort of step hasn't been checked against measurements. Where 17 saddles from the same search were set against experiments, mostly for small molecules on silicon and metals, r²SCAN+rVV10's energy from the gas was off by 0.38 eV on average (70% of their mean size), and too low in 16. These checks, and any counts of repeated searches, are from calculations in our DFT code, another code. The quickest 26 of 28 steps that were searched afresh in both codes had the same sort of outcome, though in one a search found only a part of the path. Their r²SCAN+rVV10 barriers and other energies differed by a mean 0.018 eV (under 2%), and by at most 0.05 eV but for two reaction energies (0.13 and 0.28 eV), whose searches probably found different products. The other 2 weren't compared. RPBE has no dispersion term, so can put a state that dispersion binds, as it does a large adsorbed molecule, far too high. The methods' agreement is therefore also counted without it."], "agreement": {"margin": 0.03, "all methods but RPBE": {"on_each_pair's_order": {"agree": 3, "disagree": 0}}, "all methods": {"on_each_pair's_order": {"agree": 3, "disagree": 0}}, "HSE06-D3(BJ) against r²SCAN+rVV10": {"on_each_pair's_order": {"agree": 3, "disagree": 0}, "mean_difference": -0.0167, "mean_absolute_difference_as_percent_of_the_mean_size": 4.7}, "rev-vdW-DF2 against r²SCAN+rVV10": {"on_each_pair's_order": {"agree": 3, "disagree": 0}, "mean_difference": -0.213, "mean_absolute_difference_as_percent_of_the_mean_size": 6.6}, "RPBE against r²SCAN+rVV10": {"on_each_pair's_order": {"agree": 3, "disagree": 0}, "mean_difference": -1.31, "mean_absolute_difference_as_percent_of_the_mean_size": 40.6}}}, {"quantity": "the reaction energy, in eV"}]}